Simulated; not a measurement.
{"formula": "Pb(OH)I", "space_group": "Pnma", "property": "point defect", "of": {"defect": "I vacancy"}, "method": {"name": "DD-RSH-CAM supercell at one k-point, with the atoms held where r²SCAN left them after a search in PBEsol, and corrected for its size", "program": "VASP 6.6.1, with our DFT code for the band gap and the permittivities, and pydefect 0.10.1 for the correction", "known_error": "Seven anion vacancies' levels were 0.2 eV from measured ones on average."}, "notes": ["Charges from +3 to −1 were calculated, in a supercell of 64 atoms whose images lie 11.6 Å apart. There, at one mean-value k-point, away from Γ, VASP relaxed 14 defect structures with PBEsol, and then, with r²SCAN, the best at each charge that the defect held. A relaxation stops, often at its first step in the second functional, once it is predicted to gain under 4 meV more in the first or 8 meV in the second, and that gain is counted. One that runs out of steps may have up to 50 meV left. The size correction (after Kumagai and Oba) uses a static permittivity of 16 to 40 by axis.", "VASP then ran DD-RSH-CAM on four of the defect's structures and on the perfect cell, with the atoms held. Those are the states that were stable in r²SCAN or might become so, and the hybrid hasn't tested any other charge. The valence-band top is the perfect cell's highest level, moved by r²SCAN's step from its k-point to the true top, and the gap of 4.2 eV is DD-RSH-CAM's by our DFT code. These values leave out spin–orbit coupling, which narrows the ground state's gap by 0.61 eV. DD-RSH-CAM's share of exact exchange falls from 100% at short range to 19% at long range, which is the inverse of the crystal's electronic permittivity, and is half way between at 0.4 Å.", "In our tests on nine oxides of Zn, Cd or main-group metals, DD-RSH-CAM's gap was always wider than the measured one, by 0.7 eV on average. So this gap may be too wide, and levels may lie nearer one edge or both than is given.", "The remaining notes are on the crystal's structure and ground state.", "The gap in r²SCAN is typically 20 to 30% too narrow, by our tests.", "With spin–orbit coupling a gap in r²SCAN is usually too narrow, so it needn't be nearer the real one than the gap without."], "caution": "Some of these results are doubtful; see the notes after them.", "structure": {"cell": {"a": 7.913, "b": 4.233, "c": 10.558}, "sites": [["Pb", "4c", 0.1803, 0.25, 0.0794], ["O", "4c", 0.3858, 0.25, 0.4656], ["H", "4c", 0.3145, 0.25, 0.3911], ["I", "4c", 0.4483, 0.25, 0.819]], "relaxed_in": "r²SCAN", "starting_structure": "a calculated one from the Materials Project"}, "values": {"host_band_gap_eV": 4.23, "stable_charges": null, "transition_levels": [{"charges": "+1/-1", "above_valence_band_eV": null, "below_conduction_band_eV": null}]}, "ground_state": {"method": "r²SCAN", "program": "our DFT code", "energy_above_hull_meV_per_atom": 0, "magnetic_order": "none"}, "notes_on_the_results": {"notes": ["The study in r²SCAN has these doubts. A separate search, for the crystal's doping limits, found this defect lower, with a formation energy at the valence-band top of 7.93 eV at a charge of −2, 11.08 eV at −3 and 13.43 eV at −4. So which charges are stable isn't settled, nor is any level or energy that this undercuts. The hybrid ran only on its structures, so a level beside a charge of 0, −1, −2, −3 and −4 isn't settled here either.", "As the Fermi level rises through the gap, the defect's charge seems to go from +1 to −1. (+1/−1) isn't settled, and came out 3.35 eV above the valence-band top and 0.88 eV below the conduction-band bottom. It takes more than one electron at once (negative U), and there the charge 0 lies 0.17 eV higher.", "Counting from the valence-band top, the study from r²SCAN's energies, in HSE06's gap of 3.7 eV, has (+1/0) at 2.81 eV; (0/−1) unsettled at 3.16 eV. That puts (+1/0) 0.87 eV below HSE06's conduction-band bottom. That study's energy at a charge of 0 isn't plain r²SCAN's, whose self-interaction tends to spread a carrier. The trapped electron's energy is taken from its orbital, as calculated in the same structure without that carrier.", "At a charge of +1, its 4 nearest H (at first 3.06 to 3.59 Å away) move by under 0.05 Å on average, its 3 nearest Pb (at first 3.46 Å away) move about 0.2 Å outwards, and its 2 nearest O (at first 3.72 Å away) move about 0.05 Å inwards. At a charge of −1, its 4 nearest H (at first 3.06 to 3.59 Å away) move about 0.1 Å outwards, its 3 nearest Pb (at first 3.46 Å away) move by up to 0.1 Å outwards and 0.7 Å inwards, and its 2 nearest O (at first 3.72 Å away) move by under 0.05 Å on average.", "With self-interaction taken out, the study in r²SCAN traps an electron 0.87 eV from the conduction-band bottom, at a charge of 0. Methods can differ by half an eV or more on such a carrier, even on one structure."]}, "run_times": {"this_property": ["Our DFT code, r²SCAN DFPT permittivity and Born charges with their ground state (16 atoms, 36 k-points, further k-points of its own for the field's response): 23 s on 16 vCPUs (AMD EPYC).", "Our DFT code, RPA@r²SCAN dielectric matrix at one q-point with its ground state (16 atoms, 2 k-points, 1,475 empty bands, 150 eV screening cutoff): 63 s on 16 vCPUs (Intel Xeon).", "Our DFT code, DD-RSH-CAM single point (16 atoms, 20 k-points): 78 s on 16 vCPUs (Intel Xeon).", "Our DFT code, DD-RSH-CAM's screened stand-in single point with band energies (16 atoms, 20 k-points, bands at 7 k-points): 3.1 min on 16 vCPUs (Intel Xeon).", "Our DFT code, r²SCAN single point, 2 runs (16 atoms): 11 s (36 k-points) and 21 s (120 k-points) on 4 vCPUs (AMD EPYC).", "Our DFT code, HSE06 single point with band energies (16 atoms, 20 k-points, bands at 7 k-points): 1.8 min on 16 vCPUs (AMD EPYC).", "Our DFT code, r²SCAN single point with band energies (16 atoms, 72 k-points, bands at 4 k-points): 24 s on 4 vCPUs (Intel Xeon).", "Our DFT code, r²SCAN DFPT Γ-point phonons, permittivity and Born charges with their ground state (16 atoms, 36 k-points, further k-points of its own for the field's response): 91 s on 16 vCPUs (Intel Xeon).", "Our DFT code, r²SCAN DFPT Γ-point phonons with their ground state (16 atoms, 120 k-points): 77 s on 16 vCPUs (Intel Xeon).", "pydefect, finite-size charge corrections, 21 runs: 2 to 4 s each on 4 vCPUs, summing to 53 s.", "Its runs, timed or not, include those on the perfect crystal, and the semilocal search for the defect's structures."]}}